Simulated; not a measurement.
{"formula": "MoNiRhPt", "space_group": "I-4m2", "property": "orbital make-up of the electronic states", "method": {"name": "r²SCAN, with Löwdin's projections of the states", "program": "our DFT code", "known_error": "In our tests on 61 crystals, our DFT code and VASP agreed within 0.05 eV on a centre and 1 point on a share nine times in ten, but another choice of orbitals often changes a share by 10 to 60% of itself, and typically moves a centre by 0.1 eV, or by 0.3 for an early metal's d and 0.7 for a metal's p."}, "notes": ["Our DFT code projects the states on free atoms' orbitals, made orthogonal by Löwdin's method, and our own script averages over energy, so counts and shares are approximate.", "A shell's centre is the mean energy of the middle 80% of its filled states, over all its element's atoms, and its marks are the means around their 10% and 90% points. Its count includes its share of the bonds, so a formally empty shell has one too.", "Energies are from the Fermi level, and states are counted down to −12 eV, or −17 for Mo 4d. A shell may have gaps between its marks, so its centre is a mean and needn't be a level. Weight in a distant band can pull a mark far out, and the centre too.", "Densities of states are of both spins, and are converged to about 5%, except beside narrow peaks and in dips. Those at the Fermi level are averaged over about 0.1 eV, so beside a steep edge they take in its tail.", "The rest of the states lies in shells that aren't named, such as most elements' outer s, or in no orbital, as between the atoms. Most metals' empty p shells aren't projected on, so their neighbours' counts and shares take in part of that weight.", "These states are calculated without spin–orbit coupling, which would split Pt 5d."], "values": {"filled_shells": {"Mo 4d": {"electrons_per_atom": 5.1, "centre_eV": -3.33, "lower_mark_eV": -6.0, "upper_mark_eV": -0.8}, "Ni 3d": {"electrons_per_atom": 8.8, "centre_eV": -1.72, "lower_mark_eV": -3.8, "upper_mark_eV": -0.5}, "Rh 4d": {"electrons_per_atom": 8.2, "centre_eV": -3.19, "lower_mark_eV": -5.8, "upper_mark_eV": -0.9}, "Pt 5d": {"electrons_per_atom": 8.8, "centre_eV": -4.38, "lower_mark_eV": -6.0, "upper_mark_eV": -1.5}}, "states_at_the_fermi_level_per_eV_per_atom": 0.73, "mean_states_per_eV_per_atom_in_ranges_from_the_fermi_level": {"−1.5 to 0 eV": 1.25, "−0.3 to 0 eV": 0.86, "0 to 0.3 eV": 0.71, "0 to 1.5 eV": 0.91}, "shares_at_the_fermi_level_percent": {"Mo 4d": 33, "Ni 3d": 27, "Rh 4d": 19, "Pt 5d": 12, "the rest": 9}, "states_at_the_fermi_level_per_eV_per_atom_of_its_element": {"Mo 4d": 0.97, "Ni 3d": 0.78, "Rh 4d": 0.55, "Pt 5d": 0.35}}, "structure": {"cell": {"a": 3.805, "c": 7.557}, "sites": [["Mo", "2a", 0, 0, 0], ["Ni", "2b", 0, 0, 0.5], ["Rh", "2c", 0, 0.5, 0.25], ["Pt", "2d", 0, 0.5, 0.75]], "relaxed_in": "r²SCAN", "starting_structure": "a calculated one from the Alexandria database"}, "ground_state": {"method": "r²SCAN", "program": "our DFT code", "energy_above_hull_meV_per_atom": 14, "magnetic_order": "none"}, "notes_on_the_results": {"notes": ["Within 1.5 eV of the Fermi level the density of states, per eV and atom and averaged over about 0.1 eV, is highest (1.73) at the lower end of that range. Within 1.5 eV of the Fermi level it is lowest (0.71) at +0.20 eV."]}, "run_times": {"this_property": ["Our DFT code, r²SCAN single point with density of states (4 atoms, 11×11×11 k-mesh, 19×19×19 k-mesh for the density of states): 44 s on 4 vCPUs (AMD EPYC)."]}}